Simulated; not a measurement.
{"material": "amorphous Si₆₈Sr₂₇Al₅ oxynitride with 61% N", "family": "silicate glasses and oxynitrides", "design": {"base": "Si", "second": "Sr", "second_percent": 27, "third": "Al", "third_percent": 5, "fourth": null, "fourth_percent": 0, "nitrogen": 61}, "nominal_atomic_percent": {"Al": 2.17, "N": 34.55, "O": 22.09, "Si": 29.48, "Sr": 11.71}, "method": "One cell of this glass, which learned potentials quenched from the melt and DFT then relaxed. One cell's values scatter about the glass's. Springs kept the hot anions from pairing. So fast a quench leaves more disorder than a real glass has, and the composition may really crystallise or unmix. VASP then calculated the cells in r²SCAN+rVV10 at one k-point, without spin. A cell counts as relaxed if no force is over 0.15 eV/Å. A learned potential proposes how the ions follow a strain or a field, and directions in which it slides are pinned. That can leave one cell's modulus a fifth too high. The moduli are Voigt's averages, an upper bound. Neighbours are counted within 1.32 times the cation's usual distance to its three nearest anions, and their means are over the cations. The mean bond length averages each kind of bond's median. The formation energy is from the elements' crystals and molecules, whose runs had their own cutoff and k-meshes, with no correction. The electrons' responses are plain r²SCAN's. The spectrum is of independent electrons on a finer mesh, with the empty bands raised by HSE06's shift. Tauc's line is fitted where α is 30,000 to 200,000 per cm, and no gap is given where it ends well below the cells' lowest transitions. The index is at 633 nm, from ε∞ in a finite field, with that spectrum's dispersion.", "check_against_measurements": {"summary": "Against measurements on dense films and bulk glasses of oxides and oxynitrides, this method's mean error, and its root-mean-square error in a change, were: density 1% low and 5% (45 cases); Young's modulus 18% low and 21% (29 cases); index 1% high and 3% (34 cases); dielectric constant κ 3% low and 37% (76 cases); Tauc gap 13% low and 23% (31 cases, and 1 with no value). Over amorphous materials of all sorts, they were 1% high and 2% for 50 bond lengths, and 1% high and 13% for 53 coordination numbers. No formation energy or thermal conductivity was compared.", "properties": {"density": {"bar": "met", "least_change_taken_as_resolved": "12%"}, "Young's modulus": {"bar": "missed, with an error in a change of 21% (23% among films), against a bar of 11% and 64% for predicting no change", "least_change_taken_as_resolved": "26%"}, "refractive index": {"bar": "missed, with an error in a change of 4.1% among films, against a bar of 3.5% and 19% for predicting no change", "least_change_taken_as_resolved": "7%"}, "dielectric constant κ": {"bar": "missed, with an error in a change of 37% (45% among films), against a bar of 15% and 90% for predicting no change", "least_change_taken_as_resolved": "45%"}, "Tauc gap": {"bar": "missed, with an error in a change of 23%, against a bar of 9% and 39% for predicting no change", "least_change_taken_as_resolved": "26%"}, "mean bond length": {"bar": "missed, with an error in a change of 2.7% among films, against a bar of 2% and 22% for predicting no change", "least_change_taken_as_resolved": "4%"}, "mean coordination number": {"bar": "missed, with an error in a change of 13% (15% among films), against a bar of 10% and 69% for predicting no change", "least_change_taken_as_resolved": "17%"}}}, "atoms_in_the_cell": {"Al": 2, "N": 34, "O": 22, "Si": 29, "Sr": 12}, "density_g_per_cm3": 3.379, "youngs_modulus_gpa": 127.404, "mean_coordination": 4.744, "mean_bond_length_angstrom": 2.1, "formation_energy_ev_per_atom": -1.929, "static_dielectric_constant": 9.86, "refractive_index": 1.859, "tauc_gap_ev": 4.073, "bulk_modulus_gpa": 90.862, "shear_modulus_gpa": 50.306, "electronic_dielectric_constant": 3.357, "hse06_gap_between_levels_at_gamma_ev": 3.407, "failures": [], "structure_from_the_learned_potential": {"cubic_cell_side_angstrom": 11.08, "positions_angstrom": {"Al": [[5.085, 5.168, 1.49], [10.095, 8.677, 9.117]], "N": [[3.675, 1.551, 8.828], [6.738, 3.167, 4.053], [6.556, 1.327, 10.854], [2.209, 3.191, 10.611], [9.556, 2.176, 3.436], [3.181, 1.499, 5.919], [6.72, 5.888, 5.306], [3.463, 5.555, 0.816], [0.741, 0.157, 5.86], [8.624, 1.951, 5.964], [8.059, 6.425, 2.927], [11.056, 1.725, 1.148], [5.055, 3.626, 9.837], [9.291, 10.117, 5.938], [7.706, 3.755, 10.393], [9.099, 7.249, 5.254], [3.036, 4.414, 8.159], [5.966, 0.803, 2.543], [4.024, 2.643, 3.521], [2.343, 10.795, 7.904], [1.736, 3.871, 2.21], [9.123, 6.084, 0.268], [3.103, 6.584, 6.167], [4.783, 3.996, 5.905], [1.421, 1.589, 3.742], [0.781, 5.531, 0.286], [7.176, 8.825, 7.146], [7.463, 6.558, 9.168], [9.499, 7.667, 7.715], [5.274, 5.589, 3.3], [10.663, 10.722, 3.331], [7.619, 0.438, 7.987], [5.946, 9.312, 9.167], [3.46, 10.18, 10.533]], "O": [[4.587, 7.875, 10.945], [6.161, 8.288, 3.784], [8.118, 10.753, 1.286], [9.859, 8.365, 2.648], [2.692, 1.399, 1.419], [10.249, 5.512, 8.999], [10.383, 0.85, 7.843], [5.68, 3.374, 1.453], [2.363, 4.03, 5.39], [10.881, 6.133, 3.549], [11.021, 7.73, 10.199], [1.348, 0.695, 10.206], [9.061, 4.366, 4.826], [5.788, 9.91, 0.771], [8.519, 9.101, 9.749], [5.033, 10.87, 7.086], [1.52, 8.799, 2.185], [3.006, 10.284, 4.486], [6.393, 5.885, 0.502], [0.348, 8.813, 4.664], [0.172, 9.543, 8.17], [8.562, 5.12, 7.107]], "Si": [[8.724, 8.497, 6.415], [7.72, 5.408, 10.747], [4.909, 9.371, 10.536], [3.32, 4.992, 6.625], [8.933, 6.168, 8.296], [2.166, 0.499, 4.898], [8.355, 5.674, 5.56], [2.772, 0.207, 9.551], [8.9, 0.613, 6.925], [5.813, 4.591, 4.636], [2.49, 2.484, 2.683], [3.641, 2.954, 5.166], [10.882, 1.327, 2.793], [7.333, 8.29, 8.866], [3.648, 0.727, 7.351], [9.507, 6.979, 3.537], [10.59, 6.138, 10.548], [0.676, 10.941, 7.56], [6.591, 6.717, 3.694], [0.203, 9.124, 2.979], [8.43, 2.82, 4.509], [6.606, 0.279, 1.039], [2.113, 4.559, 0.651], [6.441, 10.345, 7.845], [5.663, 2.405, 2.865], [10.736, 10.288, 5.006], [3.463, 3.228, 9.342], [1.459, 1.839, 0.321], [6.222, 2.962, 10.856]], "Sr": [[2.345, 5.932, 3.456], [6.743, 3.017, 7.845], [4.605, 8.525, 5.692], [10.157, 4.336, 1.92], [3.722, 10.372, 2.16], [2.19, 7.705, 0.13], [0.845, 7.357, 6.716], [0.104, 2.937, 5.781], [4.736, 6.036, 9.509], [7.811, 8.174, 1.051], [9.035, 1.114, 10.482], [7.933, 10.792, 3.652]]}}, "structure_relaxed_by_dft": {"cubic_cell_side_angstrom": 11.053, "positions_angstrom": {"Al": [[5.076, 5.166, 1.487], [10.062, 8.655, 9.1]], "N": [[3.659, 1.547, 8.804], [6.709, 3.158, 4.056], [6.54, 1.325, 10.818], [2.195, 3.179, 10.584], [9.512, 2.161, 3.41], [3.156, 1.508, 5.908], [6.716, 5.888, 5.301], [3.459, 5.533, 0.802], [0.735, 0.163, 5.844], [8.624, 1.964, 5.966], [8.056, 6.413, 2.917], [11.027, 1.704, 1.14], [5.04, 3.621, 9.836], [9.263, 10.098, 5.927], [7.699, 3.742, 10.386], [9.101, 7.23, 5.24], [3.047, 4.395, 8.148], [5.942, 0.795, 2.535], [4.004, 2.647, 3.514], [2.346, 10.737, 7.872], [1.72, 3.87, 2.205], [9.094, 6.091, 0.278], [3.11, 6.592, 6.179], [4.765, 4.003, 5.899], [1.403, 1.589, 3.729], [0.773, 5.517, 0.293], [7.146, 8.804, 7.109], [7.427, 6.512, 9.14], [9.455, 7.641, 7.7], [5.268, 5.596, 3.295], [10.64, 10.693, 3.314], [7.599, 0.43, 7.973], [5.904, 9.266, 9.125], [3.451, 10.154, 10.526]], "O": [[4.595, 7.845, 10.943], [6.186, 8.301, 3.756], [8.12, 10.74, 1.296], [9.856, 8.334, 2.61], [2.679, 1.395, 1.415], [10.217, 5.498, 9.002], [10.367, 0.856, 7.828], [5.675, 3.371, 1.462], [2.346, 4.044, 5.39], [10.886, 6.129, 3.56], [10.998, 7.728, 10.187], [1.336, 0.684, 10.161], [9.044, 4.352, 4.792], [5.796, 9.886, 0.758], [8.477, 9.05, 9.734], [5.029, 10.856, 7.044], [1.548, 8.777, 2.187], [3.017, 10.266, 4.473], [6.381, 5.876, 0.511], [0.35, 8.794, 4.65], [0.145, 9.509, 8.128], [8.568, 5.091, 7.084]], "Si": [[8.697, 8.474, 6.392], [7.704, 5.402, 10.721], [4.901, 9.342, 10.511], [3.31, 4.99, 6.618], [8.905, 6.14, 8.279], [2.157, 0.503, 4.879], [8.356, 5.656, 5.54], [2.765, 0.19, 9.52], [8.882, 0.612, 6.913], [5.8, 4.594, 4.636], [2.471, 2.483, 2.678], [3.625, 2.961, 5.161], [10.84, 1.316, 2.782], [7.3, 8.249, 8.829], [3.634, 0.721, 7.327], [9.502, 6.969, 3.526], [10.562, 6.141, 10.541], [0.678, 10.904, 7.542], [6.591, 6.712, 3.688], [0.214, 9.105, 2.965], [8.404, 2.8, 4.499], [6.603, 0.281, 1.033], [2.099, 4.55, 0.647], [6.421, 10.311, 7.827], [5.64, 2.395, 2.872], [10.701, 10.271, 4.992], [3.456, 3.217, 9.333], [1.449, 1.825, 0.306], [6.211, 2.959, 10.849]], "Sr": [[2.353, 5.935, 3.424], [6.729, 2.981, 7.847], [4.607, 8.513, 5.674], [10.124, 4.339, 1.937], [3.724, 10.354, 2.142], [2.19, 7.698, 0.124], [0.796, 7.326, 6.622], [0.102, 2.889, 5.768], [4.735, 6.024, 9.466], [7.784, 8.169, 1.051], [9.034, 1.172, 10.465], [7.861, 10.695, 3.654]]}}, "run_times": ["melt and quench on the learned potential PET-MAD-S 1.6 (with VASP's single points, to correct its pressure), 6 runs (97 to 102 atoms): 4,853 to 10,053 s each on 4 vCPUs (AMD EPYC, Intel Xeon).", "r²SCAN+rVV10 relaxation in VASP, 6 runs (97 to 102 atoms): 340 to 6,480 s each on 16 vCPUs (AMD EPYC).", "r²SCAN response to a field in VASP, 4 runs (97 to 99 atoms): 734 to 1,441 s each on 16 vCPUs (AMD EPYC, Intel Xeon).", "r²SCAN+rVV10 force constants in VASP, 4 runs (97 to 99 atoms): 425 to 797 s each on 16 vCPUs (AMD EPYC, Intel Xeon).", "r²SCAN+rVV10 elastic constants in VASP, 6 runs (97 to 102 atoms): 717 to 1,684 s each on 16 vCPUs (AMD EPYC, Intel Xeon).", "HSE06 levels in VASP, 4 runs (97 to 99 atoms): 137 to 174 s each on 16 vCPUs (AMD EPYC, Intel Xeon).", "r²SCAN optical spectrum in VASP, 4 runs (97 to 99 atoms): 447 to 709 s each on 16 vCPUs (AMD EPYC, Intel Xeon)."]}